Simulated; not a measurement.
{"material": "amorphous SiO₂/largely crystalline HfO₂ with an oxide layer of 50% In and 50% La, at 10.9×10¹⁴ cations/cm²", "family": "thinner and thicker dipole layers between amorphous silica and largely crystalline hafnia", "design": {"dopant": "In", "codopant": "La", "share": 50, "cations": 12}, "added_cations_1e14_per_cm2": {"In": 5.44, "La": 5.44}, "method": "Learned potentials made this structure. NEP89 quenched the two films, and PET-MAD relaxed them, and then, with every mass set to 25 u, melted the middle of the stack at 5000 K, held it at 3200 K for 4.5 ps, cooled it to 1400 K in 9 ps and then to 100 K, and relaxed it. r²SCAN at 500 eV (PAW, Γ point, dipole correction) then relaxed it for up to 12 steps, towards 0.12 eV/Å. Atoms tagged 0 stayed where the potentials put them, and those tagged 2 moved as one body. The undoped stacks' and crystalline oxides' values were calculated beforehand in the DFT code, with the same PAW files. A threshold shift is the vacuum step of a blank, which is the same stack with a layer of HfO₂, less this stack's. The blank's layer has as many cations as this one. What HSE06 adds to the blank is taken from a blank with eight. No cell was tested for whether bonds still join the silica to the hafnia.", "check_against_measurements": "At this dose the method failed its check. With La, Al and Y, mean shifts from the blank were 0.37 V off, where predicting no shift gives 0.29, though the three came out in the measured order. From the stack with no layer, which wasn't the check's zero, they were 0.20 V off. The measured values were interpolated or scaled from other doses, and the other elements and quantities are unchecked at this one. No measured shift was compared for In. Measured with La alone, in other stacks: −55 mV for each 10¹⁴/cm² (Suarez-Segovia et al., IEEE Electron Device Letters), and −0.35 V from a cap of unknown dose (Sato et al., VLSI Symposium 2008).", "limits": "There is no silicon channel, gate metal or fixed charge, and the layer was put at the interface by hand. The potentials have no explicit long-range electrostatics. PET-MAD's energies favour large dipoles more than r²SCAN's do, so it probably exaggerates differences between layers. The slab's free faces can set its gap. The melt's height is fixed by an assumed volume for each oxide, which the added thickness mostly repeats.", "note": "This is one small glass. Its step scatters from glass to glass by 0.6 to 1.2 V, depending on the layer, so only the mean of many is a prediction. A state's shares are as the DFT code divides it among the atoms, and another division would give other shares.", "zero_of_the_shifts": "The blank only adds HfO₂ to HfO₂, which should shift nothing, yet its vacuum step lies 0.41 ± 0.05 V from that of the stack with no layer, for an unknown cause. So the zero of these shifts is unsure by about that much, and those from the blank were mostly more negative than the measured ones.", "threshold_shift_of_all_cells_V": {"mean": -0.712, "standard_error": 0.066, "cells": 126, "mean_from_the_stack_with_no_layer": -0.309}, "r2SCAN": {"vacuum_step_hafnia_less_silica_eV": -0.668, "slab_gap_eV": 2.956, "highest_filled_state_shares": {"Si": 0.0, "O": 0.95, "Hf": 0.05, "In": 0.0, "La": 0.0}, "lowest_empty_state_shares": {"Si": 0.01, "O": 0.53, "Hf": 0.1, "In": 0.34, "La": 0.02}, "threshold_shift_V": -0.989, "largest_force_left_eV_per_angstrom": 0.108, "dopants": {"In": {"effective_coordination_number": 4.62, "oxygen_bond_angstrom": 2.132, "share_of_its_oxygens_on_Si": 0.35, "share_of_its_oxygens_on_Hf": 0.58}, "La": {"effective_coordination_number": 6.35, "oxygen_bond_angstrom": 2.501, "share_of_its_oxygens_on_Si": 0.45, "share_of_its_oxygens_on_Hf": 0.58}}, "Si_O_Si_bridges": 40, "oxygens_on_one_Si": 16, "O_O_bonds": 0}, "structure_from_the_learned_potentials": {"cell_angstrom": [10.5, 10.5, 30.0], "elements": "Si O Si Si Si O O O O Si O O Si O O O O O Si O O Si O O Si Si O Si O Si O O O O Si O O Si O Si O O O Si Si O Si Si Si O Si O O O Si O O O O O O O O Si O O O O O Si O O Hf O Hf O O O O O O Hf O O O Hf Hf O Hf O O Hf Hf Hf O O Hf O Hf O O Hf Hf Hf O Hf O O O Hf O O Hf Hf Hf O O O O O O Hf O O Hf O O O O O O O O O O Hf O O Hf Hf O O O O In O O O O O In O La O O O O O O O In In La O La La O O In In La O La O", "tags": "000010011100010000011100110110011101101110000110110000111001101111001000221212122212212122222111211121122122221122122121122111222221111112111111111111111111111111111111111111", "positions_angstrom": [[8.664, 9.329, 6.018], [10.185, 8.838, 5.957], [7.684, 6.596, 5.871], [7.259, 2.282, 8.297], [8.683, 8.842, 11.006], [2.057, 10.131, 5.939], [5.978, 1.662, 7.503], [2.912, 5.655, 11.217], [5.146, 7.032, 12.058], [2.853, 2.382, 8.863], [9.453, 3.037, 5.024], [3.985, 9.291, 7.414], [4.941, 5.082, 6.044], [10.0, 9.272, 10.152], [10.035, 4.465, 7.273], [1.264, 8.725, 8.003], [8.048, 9.364, 7.538], [1.68, 3.224, 8.07], [7.469, 8.053, 8.338], [1.975, 9.752, 10.304], [3.815, 7.37, 9.596], [6.668, 3.003, 13.146], [6.226, 5.941, 5.528], [8.746, 0.332, 5.408], [5.328, 4.368, 8.932], [4.314, 6.377, 10.814], [8.416, 2.32, 7.182], [7.951, 1.334, 11.135], [4.171, 3.274, 9.036], [5.539, 1.998, 5.957], [4.389, 0.881, 5.687], [9.015, 5.686, 14.031], [1.039, 7.279, 10.261], [7.692, 1.367, 9.542], [3.386, 0.126, 6.728], [2.81, 1.641, 10.323], [0.689, 4.833, 9.777], [2.026, 5.938, 5.892], [8.015, 10.231, 11.592], [3.345, 0.088, 10.596], [6.816, 3.746, 8.81], [6.88, 1.986, 5.035], [7.811, 8.13, 5.27], [4.512, 8.522, 8.715], [0.859, 4.606, 8.187], [9.28, 2.071, 11.622], [8.961, 5.514, 15.646], [1.22, 8.806, 6.381], [1.31, 5.836, 10.921], [5.357, 5.297, 10.23], [9.922, 4.499, 5.644], [8.8, 5.603, 5.249], [1.813, 5.718, 7.492], [5.887, 7.891, 8.197], [3.278, 5.634, 15.834], [9.737, 4.089, 15.88], [5.269, 3.058, 13.97], [4.932, 5.23, 7.648], [3.539, 5.602, 5.426], [0.552, 5.544, 12.299], [6.633, 1.901, 11.925], [0.9, 5.006, 5.128], [4.55, 9.823, 9.788], [0.952, 8.737, 9.612], [7.767, 8.065, 9.914], [8.744, 7.885, 12.318], [4.967, 3.49, 5.733], [1.839, 7.519, 5.638], [1.99, 8.486, 12.987], [8.409, 1.913, 5.61], [7.998, 6.759, 7.486], [3.024, 1.074, 7.972], [6.079, 5.282, 23.45], [7.191, 3.532, 23.16], [3.041, 0.384, 19.598], [9.912, 0.029, 22.962], [9.621, 0.77, 16.75], [7.522, 1.782, 24.974], [2.77, 4.62, 14.706], [4.713, 1.779, 24.926], [9.911, 3.524, 22.958], [3.415, 0.029, 24.549], [0.636, 8.82, 21.35], [1.943, 0.028, 23.157], [7.193, 0.034, 23.16], [1.003, 0.105, 16.139], [0.828, 1.779, 23.439], [0.583, 5.054, 21.32], [0.829, 8.779, 23.441], [2.271, 8.78, 24.971], [2.27, 1.782, 24.965], [8.667, 3.529, 24.547], [0.829, 5.278, 23.44], [9.898, 3.422, 20.806], [8.404, 4.59, 20.248], [5.795, 4.052, 18.742], [6.08, 8.783, 23.448], [2.815, 0.061, 15.047], [1.0, 6.91, 20.781], [3.192, 10.46, 17.714], [4.663, 0.032, 22.966], [4.684, 7.467, 20.756], [6.38, 7.331, 16.601], [8.666, 0.031, 24.548], [7.524, 5.28, 24.976], [9.957, 2.742, 17.322], [9.965, 1.78, 24.918], [4.714, 5.28, 24.924], [1.941, 7.029, 23.158], [6.077, 1.782, 23.449], [7.432, 5.427, 16.142], [1.325, 2.118, 16.674], [3.416, 7.028, 24.55], [3.413, 3.529, 24.549], [10.271, 0.099, 20.754], [9.91, 7.028, 22.958], [4.713, 8.779, 24.921], [2.873, 6.641, 20.321], [2.27, 5.279, 24.97], [3.651, 9.115, 20.14], [0.817, 8.904, 17.019], [8.669, 7.029, 24.549], [7.523, 8.785, 24.975], [8.061, 2.449, 17.858], [6.891, 5.529, 19.439], [0.689, 1.812, 21.359], [4.662, 7.029, 22.965], [9.965, 5.277, 24.915], [4.662, 3.529, 22.966], [1.942, 3.531, 23.153], [9.965, 8.774, 24.917], [3.449, 2.437, 19.625], [8.801, 9.786, 19.4], [7.749, 6.887, 18.22], [1.154, 0.191, 19.341], [7.002, 0.163, 20.768], [0.484, 7.15, 18.967], [7.191, 7.033, 23.165], [7.813, 0.374, 17.8], [4.583, 0.187, 16.174], [6.208, 0.283, 19.006], [5.729, 5.445, 21.181], [2.612, 7.098, 15.502], [6.509, 0.904, 16.328], [7.217, 6.446, 12.984], [0.338, 3.346, 18.969], [3.616, 0.032, 12.182], [5.938, 1.743, 21.33], [9.809, 6.763, 16.183], [2.719, 5.198, 17.339], [9.482, 8.057, 17.857], [6.202, 8.825, 21.31], [6.266, 3.353, 16.417], [5.425, 10.241, 14.352], [4.893, 5.87, 16.042], [7.8, 2.451, 14.22], [7.156, 4.436, 12.565], [8.674, 1.445, 20.765], [4.848, 8.676, 16.56], [1.517, 2.111, 13.446], [3.262, 2.674, 14.368], [2.654, 3.213, 17.857], [2.755, 7.802, 17.937], [7.826, 9.072, 16.708], [7.649, 10.249, 14.432], [4.16, 8.399, 13.784], [6.684, 7.703, 14.575], [5.315, 7.004, 18.945], [1.7, 0.06, 13.077], [4.968, 3.445, 20.686], [0.411, 7.38, 14.038], [4.078, 2.32, 16.383], [10.001, 3.511, 13.179], [0.067, 10.055, 14.411]]}, "structure_after_r2SCAN": {"cell_angstrom": [10.5, 10.5, 30.0], "elements": "Si O Si Si Si O O O O Si O O Si O O O O O Si O O Si O O Si Si O Si O Si O O O O Si O O Si O Si O O O Si Si O Si Si Si O Si O O O Si O O O O O O O O Si O O O O O Si O O Hf O Hf O O O O O O Hf O O O Hf Hf O Hf O O Hf Hf Hf O O Hf O Hf O O Hf Hf Hf O Hf O O O Hf O O Hf Hf Hf O O O O O O Hf O O Hf O O O O O O O O O O Hf O O Hf Hf O O O O In O O O O O In O La O O O O O O O In In La O La La O O In In La O La O", "tags": "000010011100010000011100110110011101101110000110110000111001101111001000221212122212212122222111211121122122221122122121122111222221111112111111111111111111111111111111111111", "positions_angstrom": [[8.664, 9.329, 6.018], [10.185, 8.838, 5.957], [7.684, 6.596, 5.871], [7.259, 2.282, 8.297], [8.641, 8.877, 10.999], [2.057, 10.131, 5.939], [5.978, 1.662, 7.503], [2.838, 5.672, 11.19], [5.038, 7.076, 11.99], [2.849, 2.382, 8.859], [9.453, 3.037, 5.024], [3.985, 9.291, 7.414], [4.941, 5.082, 6.044], [9.963, 9.311, 10.156], [10.035, 4.465, 7.273], [1.264, 8.725, 8.003], [8.048, 9.364, 7.538], [1.68, 3.224, 8.07], [7.469, 8.053, 8.338], [1.929, 9.787, 10.244], [3.771, 7.353, 9.531], [6.518, 3.043, 13.008], [6.226, 5.941, 5.528], [8.746, 0.332, 5.408], [5.322, 4.358, 8.927], [4.238, 6.37, 10.76], [8.416, 2.32, 7.182], [7.887, 1.346, 11.098], [4.182, 3.249, 9.011], [5.539, 1.998, 5.957], [4.389, 0.881, 5.687], [8.864, 5.751, 13.917], [0.982, 7.292, 10.213], [7.695, 1.327, 9.498], [3.386, 0.126, 6.728], [2.792, 1.659, 10.317], [0.649, 4.841, 9.768], [2.026, 5.938, 5.892], [7.937, 10.252, 11.566], [3.289, 0.096, 10.598], [6.816, 3.743, 8.82], [6.88, 1.986, 5.035], [7.811, 8.13, 5.27], [4.512, 8.522, 8.715], [0.859, 4.606, 8.187], [9.196, 2.094, 11.594], [8.681, 5.514, 15.514], [1.22, 8.806, 6.381], [1.232, 5.868, 10.914], [5.3, 5.288, 10.224], [9.922, 4.499, 5.644], [8.8, 5.603, 5.249], [1.813, 5.718, 7.492], [5.887, 7.891, 8.197], [2.99, 5.648, 15.624], [9.422, 4.085, 15.773], [5.082, 3.126, 13.76], [4.932, 5.23, 7.648], [3.539, 5.602, 5.426], [0.459, 5.611, 12.283], [6.526, 1.921, 11.802], [0.9, 5.006, 5.128], [4.512, 9.805, 9.82], [0.906, 8.757, 9.597], [7.753, 8.063, 9.91], [8.673, 7.932, 12.309], [4.967, 3.49, 5.733], [1.839, 7.519, 5.638], [1.687, 8.577, 12.869], [8.409, 1.913, 5.61], [7.998, 6.759, 7.486], [3.024, 1.074, 7.972], [5.339, 5.347, 23.373], [6.45, 3.597, 23.082], [2.392, 0.426, 19.404], [9.172, 0.095, 22.885], [9.324, 0.779, 16.784], [6.781, 1.848, 24.896], [2.512, 4.501, 14.628], [3.972, 1.844, 24.848], [9.171, 3.59, 22.88], [2.674, 0.094, 24.471], [-0.033, 8.88, 21.268], [1.202, 0.094, 23.079], [6.452, 0.099, 23.083], [0.737, 0.151, 16.177], [0.087, 1.844, 23.362], [-0.172, 5.153, 21.251], [0.089, 8.844, 23.364], [1.53, 8.845, 24.894], [1.529, 1.847, 24.888], [7.926, 3.594, 24.469], [0.088, 5.343, 23.363], [9.157, 3.511, 20.729], [7.606, 4.619, 20.218], [5.128, 4.088, 18.553], [5.339, 8.848, 23.371], [2.521, 0.183, 14.95], [0.358, 6.971, 20.708], [2.652, 10.474, 17.527], [3.923, 0.097, 22.888], [4.009, 7.526, 20.722], [6.058, 7.355, 16.329], [7.926, 0.097, 24.471], [6.783, 5.345, 24.898], [9.64, 2.784, 17.275], [9.224, 1.845, 24.841], [3.973, 5.346, 24.847], [1.201, 7.094, 23.08], [5.336, 1.848, 23.372], [7.111, 5.452, 15.848], [1.033, 2.199, 16.734], [2.675, 7.093, 24.472], [2.672, 3.594, 24.471], [9.63, 0.144, 20.655], [9.169, 7.093, 22.881], [3.972, 8.844, 24.844], [2.226, 6.685, 20.278], [1.53, 5.344, 24.893], [2.987, 9.167, 19.989], [0.458, 8.838, 16.8], [7.928, 7.095, 24.472], [6.782, 8.851, 24.898], [7.68, 2.508, 17.712], [6.168, 5.587, 19.304], [-0.046, 1.874, 21.281], [3.921, 7.095, 22.888], [9.224, 5.342, 24.838], [3.921, 3.595, 22.889], [1.202, 3.596, 23.076], [9.224, 8.84, 24.84], [2.906, 2.438, 19.462], [8.269, 9.731, 19.293], [7.152, 6.863, 18.056], [0.501, 0.266, 19.186], [6.296, 0.225, 20.642], [-0.041, 7.204, 18.863], [6.451, 7.098, 23.088], [7.451, 0.451, 17.751], [4.287, 0.162, 16.111], [5.694, 0.328, 18.804], [5.027, 5.487, 21.106], [2.305, 7.082, 15.254], [6.209, 0.919, 16.217], [7.078, 6.484, 12.863], [-0.384, 3.492, 18.983], [3.454, 0.044, 12.193], [5.23, 1.776, 21.226], [9.441, 6.754, 16.164], [2.436, 5.289, 17.158], [8.991, 8.087, 17.756], [5.498, 8.902, 21.233], [6.031, 3.356, 16.225], [5.121, 10.269, 14.307], [4.6, 5.906, 15.796], [7.564, 2.459, 14.142], [7.046, 4.466, 12.445], [7.973, 1.44, 20.561], [4.486, 8.649, 16.425], [1.34, 2.184, 13.223], [3.123, 2.606, 14.13], [2.602, 3.29, 17.586], [2.294, 7.709, 17.846], [7.489, 9.135, 16.593], [7.396, 10.342, 14.367], [3.878, 8.448, 13.637], [6.475, 7.8, 14.384], [4.649, 7.037, 18.947], [1.417, 0.128, 13.002], [4.314, 3.512, 20.6], [0.128, 7.56, 14.095], [3.864, 2.304, 16.201], [9.903, 3.602, 13.106], [-0.202, 10.19, 14.388]]}, "run_times": ["melt and quench of 2 cells with the learned potential PET-MAD, 64 runs (174 atoms): 2,218 to 4,965 s each on 4 vCPUs (AMD EPYC, Intel Xeon).", "r²SCAN relaxation, 128 runs (174 atoms): 149 to 1,180 s each on 16 vCPUs (AMD EPYC, Intel Xeon).", "HSE06 single point, 4 runs (174 atoms): 470 to 795 s each on 16 vCPUs (AMD EPYC, Intel Xeon)."]}